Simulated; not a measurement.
{"formula": "ScVO2(SeO3)2", "space_group": "P2_1/c", "property": "surface energy and band edges", "of": {"face": "(0 1 0)", "termination": "O, with Sc at 0.31 Å beneath it as cut"}, "method": {"name": "r²SCAN on a slab, with HSE06 for the band edges that are marked so", "program": "dft", "known_error": "In our tests on ten faces, ionisation energies were on average 0.4 eV off in HSE06 and 0.8 in r²SCAN, and up to 1.1 and 1.7 too low (MgO), and seven faces' affinities 0.3 and 0.4 eV off on average, and up to 0.9 and 1.2; the surface energy is untested."}, "notes": ["The band edges are the crystal's own, and leave out the face's states in the gap.", "The cut breaks 9.1 Sc–O (2.25 to 2.34 Å) bonds per nm², for the two new faces together.", "The slab is bare and stoichiometric. A learned potential (PET-OMat) chose its cut and starting positions, from which r²SCAN relaxed it, with its middle held. A reconstruction may have been missed.", "The remaining notes are on the crystal's structure and ground state.", "A real form can lie above another if it is made at high pressure or temperature. DFT can also misrank two forms, as r²SCAN puts rutile above anatase, and hcp Co above bcc.", "In our tests on thirteen oxides of pentavalent V, the gap in r²SCAN was from 13% narrower than the measured one to 30% wider, and more often wider."], "caution": "The crystal's structure or ground state is in some doubt; see the notes after the results.", "values": {"surface_energy_J_per_m2": 0.37, "ionisation_energy_eV": 6.97, "electron_affinity_eV": 4.19, "ionisation_energy_hse06_eV": 7.6, "electron_affinity_hse06_eV": 3.65, "gap_at_face_eV": 2.56, "empty_surface_states_below_conduction_bottom_eV": 0.22, "tensile_surface_stress_averaged_over_directions_N_per_m": 0.5, "outer_atoms_move_out_from_slab_middle_A": {"O": -0.07}}, "structure": {"cell": {"a": 6.621, "b": 15.919, "c": 6.683, "beta": 92.87}, "sites": [["Sc", "4e", 0.0584, 0.1983, 0.3555], ["V", "4e", 0.3314, 0.0166, 0.3152], ["Se", "4e", 0.0417, 0.1049, 0.851], ["Se", "4e", 0.4338, 0.684, 0.9731], ["O", "4e", 0.0247, 0.1766, 0.0361], ["O", "4e", 0.07, 0.1818, 0.6776], ["O", "4e", 0.1205, 0.0688, 0.3676], ["O", "4e", 0.2088, 0.5809, 0.6926], ["O", "4e", 0.2511, 0.6836, 0.1374], ["O", "4e", 0.37, 0.2177, 0.3828], ["O", "4e", 0.4242, 0.0618, 0.1301], ["O", "4e", 0.4956, 0.5723, 0.9694]], "relaxed_in": "r²SCAN", "starting_structure": "a measured one from the Crystallography Open Database", "slab": {"atoms": 96, "thickness_A": 31.8, "surface_cell": {"a": 6.62, "b": 6.68, "gamma": 92.9}}}, "ground_state": {"method": "r²SCAN", "program": "dft", "energy_above_hull_meV_per_atom": 7, "magnetic_order": "none"}, "notes_on_the_results": {"notes": ["The remaining notes are on the crystal's structure and ground state.", "The crystal lies 7 meV per atom above another structure of this formula, a measured one (COD 4336278) in space group P2_1/c too but with its atoms arranged differently."]}, "run_times": {"this_property": ["The learned potential PET-OMat, first guess at the structure, which DFT may not use (48 atoms): 12 s on 4 vCPUs (AMD EPYC).", "The learned potential PET-OMat, screening and relaxations of candidate slabs, 4 runs: from 3.9 min (at most 128 atoms, 1 face) to 28 min (at most 200 atoms, 7 faces) on 16 vCPUs (AMD EPYC), summing to 58 min.", "r²SCAN relaxation in a fixed cell, 6 runs (cell with vacuum): from 32 s (48 atoms, 9 k-points, 7 steps) to 2.1 min (144 atoms, 6 k-points, 7 steps) on 16 vCPUs (AMD EPYC), summing to 7.9 min.", "r²SCAN single point, 11 runs: from 16 s (48 atoms, 24 k-points) to 2.1 min (144 atoms, 8 k-points, cell with vacuum) on 16 vCPUs (AMD EPYC), summing to 8.5 min.", "r²SCAN single point (48 atoms, 4 k-points, cell with vacuum): 30 s on 4 vCPUs (AMD EPYC).", "r²SCAN single point with band energies, 5 runs: from 9 s (48 atoms, 12 k-points, bands at 1 k-point) to 3.8 min (144 atoms, 8 k-points, bands at 17 k-points, cell with vacuum) on 16 vCPUs (AMD EPYC), summing to 9.3 min.", "HSE06 single point with band energies (48 atoms, 16 k-points, bands at 1 k-point): 40 s on 32 vCPUs (AMD EPYC).", "HSE06 single point, 3 runs (cell with vacuum): from 36 s (48 atoms, 4 k-points) to 1.9 min (96 atoms, 2 k-points) on 16 vCPUs (AMD EPYC), summing to 4.3 min.", "Together these used 24 vCPU-hours.", "These runs were for 3 cuts of its faces together."]}}